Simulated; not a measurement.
{"formula": "Rb2SnSi3O9", "space_group": "P6_3/m", "property": "dielectric response", "method": {"name": "r²SCAN perturbation theory, at 0 K", "program": "dft", "known_error": "In our tests against measurements, in r²SCAN, electronic permittivities of main-group and closed-shell compounds were typically 4% too high (65 crystals), and static ones under 20 were 4% off (85, mostly measured at room temperature)."}, "notes": ["The indices and the reflectance, at normal incidence, hold well below the gap and above the vibrations, and the polarisability is by Clausius and Mossotti's relation. A single permittivity is a mean over directions, and the single index and the reflectance follow from the mean electronic permittivity. The principal indices are listed lowest first, and the birefringence is their spread.", "Tensors have x along a and y in the plane of a and b, and a Born tensor is that of the atom at its site's listed position, with a row for each direction of the field. An element's sites are numbered in the structure's order.", "The listed frequencies are harmonic, at Γ and transverse, with each degenerate set given once. Stability away from Γ wasn't calculated.", "The values leave out spin–orbit coupling.", "The remaining notes are on the crystal's structure and ground state.", "The gap in r²SCAN is typically 20 to 30% too narrow, by our tests."], "structure": {"cell": {"a": 7.002, "c": 10.079}, "sites": [["Rb", "4f", "1/3", "2/3", 0.0595], ["Sn", "2b", 0, 0, 0], ["Si", "6h", 0.3834, 0.1369, 0.25], ["O", "6h", 0.4959, 0.4073, 0.25], ["O", "12i", 0.0322, 0.7769, 0.6141]], "relaxed_in": "r²SCAN", "starting_structure": "a measured one from the Crystallography Open Database"}, "values": {"static_permittivity": 6.64, "electronic_permittivity": 2.67, "ionic_permittivity": 3.98, "refractive_index": 1.63, "principal_refractive_indices": [1.63, 1.63, 1.639], "birefringence": 0.009, "reflectance_below_the_gap": 0.058, "electronic_polarisability_Å3_per_formula_unit": 18.2, "static_permittivity_tensor": [[6.63, 0, 0], [0, 6.63, 0], [0, 0, 6.68]], "electronic_permittivity_tensor": [[2.66, 0, 0], [0, 2.66, 0], [0, 0, 2.69]], "born_charges_e": [{"site": "Rb", "mean": 1.26, "tensor": [[1.33, 0, 0], [0, 1.33, 0], [0, 0, 1.12]]}, {"site": "Sn", "mean": 4.18, "tensor": [[3.98, -0.26, 0], [0.26, 3.98, 0], [0, 0, 4.57]]}, {"site": "Si", "mean": 3.2, "tensor": [[3.23, 0.61, 0], [0.25, 3.1, 0], [0, 0, 3.25]]}, {"site": "O1", "mean": -1.81, "tensor": [[-1.51, -0.52, 0], [-0.39, -2.72, 0], [0, 0, -1.19]]}, {"site": "O2", "mean": -1.81, "tensor": [[-1.76, 0.31, -0.65], [0.34, -1.51, 0.39], [-0.55, 0.26, -2.17]]}], "infrared_active_frequencies_cm-1": [86, 97, 186, 220, 245, 303, 366, 383, 438, 566, 726, 960, 1013, 1023], "permittivity_that_each_adds": [0.4, 1.1, 0.0, 0.23, 0.67, 0.31, 0.03, 0.3, 0.23, 0.02, 0.16, 0.25, 0.06, 0.2], "other_optical_frequencies_cm-1": [71, 71, 80, 85, 86, 91, 106, 132, 141, 158, 180, 182, 183, 207, 213, 243, 255, 282, 345, 346, 352, 364, 371, 390, 416, 475, 478, 510, 537, 556, 560, 581, 621, 627, 724, 930, 939, 940, 997, 1011, 1030, 1034, 1062, 1162], "highest_polar_longitudinal_frequency_cm-1": 1139}, "ground_state": {"method": "r²SCAN", "program": "dft", "energy_above_hull_meV_per_atom": 0, "magnetic_order": "none"}, "notes_on_the_results": {"notes": ["Of the 3.98 that the ions add to the mean permittivity, 1.10 comes from the vibration at 97 cm⁻¹ (kinetic energy 67% Rb, 15% O and 10% Sn), 0.67 from that at 245 cm⁻¹ (51% Sn and 45% O) and 0.40 from that at 86 cm⁻¹ (66% Rb, 15% Sn and 13% O). The polar vibrations' mean frequency, weighted by what each adds and taken over inverse squares, is 143 cm⁻¹.", "The lowest optical vibration's kinetic energy is 99% Rb, and the highest one's 62% O and 38% Si.", "The structure's symmetry forbids piezoelectricity."]}, "run_times": {"this_property": ["r²SCAN DFPT Γ-point phonons, permittivity and Born charges with their ground state (30 atoms, 48 k-points, further k-points of its own for the field's response): 51 s on 16 vCPUs (AMD EPYC)."]}}